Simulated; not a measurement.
{"formula": "C4H6CdClN3O3S", "space_group": "P-1", "property": "orbital make-up of the electronic states", "method": {"name": "r²SCAN+rVV10, with Löwdin's projections of the states", "program": "our DFT code", "known_error": "In our tests on 61 crystals, our DFT code and VASP agreed within 0.05 eV on a centre and 1 point on a share nine times in ten, but another choice of orbitals often changes a share by 10 to 60% of itself, and typically moves a centre by 0.1 eV, or by 0.3 for an early metal's d and 0.7 for a metal's p."}, "notes": ["Our DFT code projects the states on free atoms' orbitals, made orthogonal by Löwdin's method, and our own script averages over energy, so counts and shares are approximate.", "A shell's centre is the mean energy of the middle 80% of its filled states, over all its element's atoms, and its marks are the means around their 10% and 90% points. Its count includes its share of the bonds, so a formally empty shell has one too.", "In our tests against measurement (in arXiv:1505.05245 and arXiv:2007.11150), r²SCAN put the d states of Zn and Cd 1.6 to 3.2 eV too high.", "Energies are from the valence-band top, and states are counted down to −12 eV, or −17 for Cd 4d. A shell may have gaps between its marks, so its centre is a mean and needn't be a level. Weight in a distant band can pull a mark far out, and the centre too.", "The shares of the highest filled and the lowest empty state are means over any states that are degenerate with them. Those within 0.3 eV can differ, since a flatter band nearby can outweigh that state.", "The rest of the states lies in shells that aren't named, such as most elements' outer s, or in no orbital, as between the atoms. Most metals' empty p shells aren't projected on, so their neighbours' counts and shares take in part of that weight.", "The remaining notes are on the crystal's structure and ground state.", "The gap in r²SCAN+rVV10 is typically 20 to 30% too narrow, by our tests."], "caution": "Some of these results are doubtful; see the notes after them.", "structure": {"cell": {"a": 6.118, "b": 7.914, "c": 8.504, "alpha": 94.52, "beta": 102.26, "gamma": 91.86}, "sites": [["Cd", "1a", 0, 0, 0], ["Cd", "1c", 0, 0.5, 0], ["C", "2i", 0.1672, 0.3068, 0.4414], ["C", "2i", 0.2013, 0.1874, 0.5744], ["C", "2i", 0.445, 0.9193, 0.268], ["C", "2i", 0.4558, 0.6468, 0.259], ["O", "2i", 0.1215, 0.8864, 0.7741], ["O", "2i", 0.1366, 0.5764, 0.7774], ["O", "2i", 0.2643, 0.7215, 0.5695], ["N", "2i", 0.2591, 0.8557, 0.1721], ["N", "2i", 0.2659, 0.6829, 0.1667], ["N", "2i", 0.428, 0.2078, 0.6741], ["H", "2i", 0.0836, 0.21, 0.653], ["H", "2i", 0.1791, 0.0553, 0.5246], ["H", "2i", 0.1885, 0.4397, 0.4892], ["H", "2i", 0.28, 0.2844, 0.3589], ["H", "2i", 0.4959, 0.0521, 0.2953], ["H", "2i", 0.4856, 0.4789, 0.724], ["S", "2i", 0.1105, 0.7219, 0.6792], ["Cl", "2i", 0.2836, 0.2585, 0.0346]], "relaxed_in": "r²SCAN+rVV10", "starting_structure": "a measured one from the Crystallography Open Database"}, "values": {"filled_shells": {"Cd 4d": {"electrons_per_atom": 10.0, "centre_eV": -5.95, "lower_mark_eV": -6.7, "upper_mark_eV": -4.5}, "C 2p": {"electrons_per_atom": 2.8, "centre_eV": -5.1, "lower_mark_eV": -9.5, "upper_mark_eV": -1.1}, "O 2p": {"electrons_per_atom": 4.9, "centre_eV": -2.72, "lower_mark_eV": -6.7, "upper_mark_eV": -0.6}, "N 2p": {"electrons_per_atom": 3.5, "centre_eV": -4.69, "lower_mark_eV": -10.5, "upper_mark_eV": -1.0}, "H 1s": {"electrons_per_atom": 0.7, "centre_eV": -5.74, "lower_mark_eV": -10.1, "upper_mark_eV": -2.5}, "S 3p": {"electrons_per_atom": 1.5, "centre_eV": -6.27, "lower_mark_eV": -10.2, "upper_mark_eV": -4.1}, "Cl 3p": {"electrons_per_atom": 5.7, "centre_eV": -0.89, "lower_mark_eV": -2.6, "upper_mark_eV": -0.3}}, "shares_within_0.3_eV_of_the_valence_band_top_percent": {"O 2p": 35, "Cl 3p": 35, "N 2p": 13, "Cd 4d": 7, "C 2p": 4, "the rest": 5}, "shares_within_0.3_eV_of_the_conduction_band_bottom_percent": {"C 2p": 43, "N 2p": 41, "H 1s": 2, "S 3p": 1, "the rest": 11}, "shares_of_the_highest_filled_state_percent": {"Cl 3p": 50, "N 2p": 16, "O 2p": 11, "C 2p": 9, "Cd 4d": 8, "the rest": 6}, "shares_of_the_lowest_empty_state_percent": {"N 2p": 50, "C 2p": 36, "S 3p": 2, "H 1s": 1, "O 2p": 1, "the rest": 11}}, "ground_state": {"method": "r²SCAN+rVV10", "program": "our DFT code", "energy_above_hull_meV_per_atom": 205, "magnetic_order": "none"}, "notes_on_the_results": {"notes": ["What a shell has below the lowest energy that is counted, as in the 2s bands of N, O and F, is left out, so its count can be short. That limit may run through a band here, so the marks and centres of N 2p, H 1s and S 3p may depend on it."]}, "run_times": {"this_property": ["Our DFT code, r²SCAN+rVV10 single point with density of states (38 atoms, 60 k-points, 490-point k-mesh for the density of states): 89 s on 16 vCPUs (AMD EPYC)."]}}